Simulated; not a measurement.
{"formula": "ScVRh4Ga2", "space_group": "P4/mmm", "property": "electric field gradients and quadrupole couplings", "method": {"name": "r²SCAN", "program": "dft", "known_error": "In our tests on 74 crystals, none a known magnet or with a U, 83 quadrupole couplings lay typically 10% from the measured ones, but small ones can be far off, and in four salts with nearly degenerate d orbitals Fe's Mössbauer splittings were mostly 1.6 to 3 times too large."}, "notes": ["The gradients are for atoms at rest. Vzz is the tensor's principal value of largest size. A coupling is the size of eQVzz/h, for the isotope's tabulated quadrupole moment Q (Stone, IAEA, INDC(NDS)-0833, 2021). A site's number counts its element's sites in the structure's order.", "The gradients are those of the magnetic state, whose order, uneven filling of the orbitals or slight distortion can give a site a gradient or an asymmetry that the structure's symmetry forbids. Where it makes a site's atoms differ, the largest is given. An NQR line leaves out the hyperfine field of that order, which would split it.", "The remaining notes are on the crystal's structure and ground state.", "r²SCAN can give a metal moments that are too large, or that the real one lacks, and can choose the wrong order."], "caution": "Some of these results are doubtful; see the notes after them.", "structure": {"cell": {"a": 4.314, "c": 6.12}, "sites": [["Sc", "1a", 0, 0, 0], ["V", "1d", 0.5, 0.5, 0.5], ["Rh", "4i", 0, 0.5, 0.2582], ["Ga", "1b", 0, 0, 0.5], ["Ga", "1c", 0.5, 0.5, 0]], "relaxed_in": "r²SCAN", "starting_structure": "a calculated one from the Open Quantum Materials Database"}, "values": {"sites": {"Sc": {"Vzz_1e21_V_per_m2": -0.08, "asymmetry": 0.0, "isotope": "45Sc", "quadrupole_coupling_size_MHz": 0.418, "highest_NQR_line_MHz": 0.09}, "V": {"Vzz_1e21_V_per_m2": -6.22, "asymmetry": 0.0, "isotope": "51V", "quadrupole_coupling_size_MHz": 7.82, "highest_NQR_line_MHz": 1.68}, "Rh": {"Vzz_1e21_V_per_m2": 1.21, "asymmetry": 0.75}, "Ga1": {"Vzz_1e21_V_per_m2": -0.91, "asymmetry": 0.0, "Vzz_axis": "along c", "isotope": "69Ga", "quadrupole_coupling_size_MHz": 3.77, "highest_NQR_line_MHz": 1.88}, "Ga2": {"Vzz_1e21_V_per_m2": 0.26, "asymmetry": 0.0, "Vzz_axis": "along c", "isotope": "69Ga", "quadrupole_coupling_size_MHz": 1.06, "highest_NQR_line_MHz": 0.529}}}, "ground_state": {"method": "r²SCAN", "program": "dft", "energy_above_hull_meV_per_atom": 20, "magnetic_order": "ferromagnetic", "kind_of_order_is_decided_in_this_method": false}, "notes_on_the_results": {"notes": ["At Sc, V and Rh, a coarser mesh of k-points may change the gradient by up to a quarter, or by 0.04 × 10²¹ V/m² where it is small.", "The remaining notes are on the crystal's structure and ground state.", "Started from a learned potential's guess instead, DFT relaxes the crystal into another form, with space group P4/mmm and 14.26 Å³ per atom, which is 6 meV per atom lower, and which the energy above the hull doesn't count."]}, "run_times": {"this_property": ["r²SCAN single point with electric field gradients, 2 runs (8 atoms, spin-polarised): 32 s (1,694 k-points) and 55 s (3,528 k-points) on 16 vCPUs (AMD EPYC).", "r²SCAN single point (8 atoms, 864 k-points, spin-polarised): 91 s on 4 vCPUs (AMD EPYC).", "Together these used 29 vCPU-minutes."]}}